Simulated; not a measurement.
{"formula": "Ti7Zn2In3", "space_group": "Fmmm", "property": "plasma frequency and Fermi velocity", "method": {"name": "r²SCAN", "program": "The DFT code and BoltzTraP2 26.3.1", "known_error": "In our tests on 28 metals, its plasma frequencies missed the measured ones by 13% in the median and were mostly too high, most of all in the magnets Fe and FeSn, at 1.7 and 2.6 times the measured."}, "notes": ["BoltzTraP2 interpolated the bands from 8018 irreducible k-points. The sums over the Fermi surface are at 300 K, without spin–orbit coupling, averaged over magnetic domains. The plasma frequency is Drude's, unscreened. All electrons are taken to have one mean free path λ, which isn't calculated. Correlations that make electrons heavier are left out.", "These are the figures of the magnetic order that is given, and can change much with that order.", "The remaining notes are on the crystal's structure and ground state.", "r²SCAN can give a metal moments that are too large, or that the real one lacks, and can choose the wrong order."], "caution": "The crystal's structure or ground state is in some doubt; see the notes after the results.", "structure": {"cell": {"a": 5.766, "b": 8.606, "c": 17.233}, "sites": [["Ti", "4a", 0, 0, 0], ["Ti", "8f", 0.25, 0.25, 0.25], ["Ti", "16j", 0.25, 0.25, 0.0837], ["Zn", "8i", 0, 0, 0.1616], ["In", "4b", 0, 0, 0.5], ["In", "8i", 0, 0, 0.3268]], "relaxed_in": "r²SCAN", "starting_structure": "a calculated one from the Alexandria database"}, "values": {"plasma_frequency_eV": 1.6, "rms_fermi_velocity_1e5_m_per_s": 1.82, "resistivity_times_mean_free_path_1e-16_ohm_m2": 38.9, "lowest_plasma_frequency_eV": 1.46, "highest_plasma_frequency_eV": 1.75, "resistivity_times_mean_free_path_along_best_axis_1e-16_ohm_m2": 37.0, "resistivity_times_mean_free_path_along_worst_axis_1e-16_ohm_m2": 41.4}, "ground_state": {"method": "r²SCAN", "program": "dft", "energy_above_hull_meV_per_atom": 54, "magnetic_order": "antiferromagnetic"}, "notes_on_the_results": {"notes": ["The plasma frequency is 1.75 eV along a, 1.57 along c and 1.46 along b, with a root mean square of 1.60. On their own k-mesh, these sums have 0.53 states per eV and atom at the Fermi level.", "The resistivity times λ is 37.0 × 10⁻¹⁶ Ω m² along c, 38.5 along b and 41.4 along a, with a harmonic mean of 38.9.", "The remaining notes are on the crystal's structure and ground state.", "In its magnetic order, a distortion strains the crystal by up to 0.2% and shifts atoms by up to 0.02 Å, which is averaged out in the structure that is given."]}, "run_times": {"this_property": ["r²SCAN single point with band energies, 33 runs (24 atoms, 192 k-points, spin-polarised): from 64 s (bands at 56 k-points) to 5.3 min (bands at 501 k-points) on 16 vCPUs, summing to 2.0 h.", "BoltzTraP2, band interpolation and Boltzmann transport, 5 runs (24 atoms, 22 bands): from 4 s (56 irreducible k-points) to 43 s (2,745 irreducible k-points) on 4 vCPUs (AMD EPYC), summing to 68 s.", "BoltzTraP2, band interpolation and Boltzmann transport (24 atoms, 22 bands, 8,018 irreducible k-points): 3.5 min on 32 vCPUs (AMD EPYC).", "Together these used 33 vCPU-hours."]}}